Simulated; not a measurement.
{"formula": "Ca6Sn2NSe", "space_group": "Fm-3m", "property": "Bader charges", "method": {"name": "r²SCAN+rVV10, with Bader's analysis of the density", "program": "our DFT code", "known_error": "In our tests on over 100 crystals, our DFT code's and VASP's mean charges of an element differed by 0.01 e in the median, and by about 0.3 e at most, in perchlorates, where our DFT code's match a calculation with all the electrons."}, "notes": ["A Bader charge is not an oxidation state: in a salt it's usually smaller, and in an alloy it also counts how the atoms share the space.", "Our own script averages the atoms' charges, and gives any maximum of the density on a bond between two like atoms of a non-metal or metalloid to those atoms.", "Electrons between the atoms, as in an electride, count as an atom's unless the density has a maximum there.", "The values leave out spin–orbit coupling."], "structure": {"cell": {"a": 10.256}, "sites": [["Ca", "24e", 0.2312, 0, 0], ["Sn", "8c", 0.25, 0.25, 0.25], ["N", "4a", 0, 0, 0], ["Se", "4b", 0.5, 0.5, 0.5]], "relaxed_in": "r²SCAN+rVV10", "starting_structure": "a calculated one from the Alexandria database"}, "values": {"mean_charges_e": {"Ca": 1.36, "Sn": -2.26, "N": -2.06, "Se": -1.6}, "mean_basin_volumes_Å3": {"Ca": 15.4, "Sn": 61.8, "N": 19.4, "Se": 34.1}}, "ground_state": {"method": "r²SCAN+rVV10", "program": "our DFT code", "energy_above_hull_meV_per_atom": 76, "magnetic_order": "none"}, "run_times": {"this_property": ["Our DFT code, r²SCAN+rVV10 single point with Bader charges (10 atoms, 7×7×7 k-mesh): 20 s on 4 vCPUs (AMD EPYC)."]}}